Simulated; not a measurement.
{"formula": "RbCu2HfCl8", "space_group": "P-1", "property": "relaxed structure and formation energy", "method": {"name": "r²SCAN+rVV10", "program": "dft"}, "notes": ["The values with spin–orbit coupling rest on a further run, with no atom moved and the spins started along c. All the others leave it out.", "The hull is built from a list of measured and predicted phases of these elements, in the same method. Most of those were relaxed by a learned potential and then loosely by DFT, which in a few left the potential's cell as it was.", "In our tests the cohesive energies of 22 transition metals missed by 0.4 eV per atom on average, and a compound carries its elements' errors in proportion.", "A label such as Cl1 counts that element's sites, in the structure's order.", "The formation energy is relative to bcc Rb, fcc Cu, hcp Hf and Cl₂ molecules.", "Our list of phases has no other structure of this formula, so none was compared.", "r²SCAN binds monovalent Cu in halides too weakly against divalent Cu and the metal, by 0.3 to 0.5 eV for each Cu atom in our tests against measurement. So it makes the real CuCl, CuBr and CuI unstable, and halides with less Cu too stable.", "Its gap is called direct or indirect in the zone of the magnetic cell, which is twice as large as the crystal's primitive cell and folds its bands.", "Without a U, the gap in r²SCAN+rVV10 of a compound with moments on an open d shell can be several times too narrow.", "r²SCAN+rVV10 can choose the wrong magnetic order, or give one to a crystal that really has none."], "values": {"formation_energy_eV_per_atom": -1.609, "energy_above_hull_meV_per_atom": 40, "cohesive_energy_eV_per_atom": 3.8, "band_gap_eV": 0.48, "gap_is_direct": false, "least_direct_gap_eV": 0.5, "density_g_per_cm3": 3.55, "volume_Å3_per_atom": 26.27, "magnetic_order": "antiferromagnetic", "kind_of_order_is_decided_in_this_method": true, "net_moment_μB_per_formula_unit": 0.0, "formation_energy_with_spin_orbit_eV_per_atom": -1.608, "band_gap_with_spin_orbit_eV": 0.48, "dimensions_of_bonding": 3, "is_polar": false, "nearest_neighbours_Å": {"Cu–Cl": 2.21, "Hf–Cl": 2.41, "Rb–Cl": 3.25}, "neighbours": {"Rb": "10 Cl (8 at 3.25 to 3.52 and 2 at 3.97 Å) [2 more Cl at 4.75 Å]", "Cu": "4 Cl at 2.21 to 2.49 Å [CuCl₄, with angles of 96 to 149°]", "Hf": "6 Cl (2 at 2.41, 2 at 2.48 and 2 at 2.49 Å) [HfCl₆ octahedron]", "Cl1": "1 Cu at 2.49 Å, 1 Hf at 2.49 Å (Cu–Cl–Hf 120°) and 2 Rb at 3.52 and 3.97 Å", "Cl2": "1 Hf at 2.41 Å and 1 Rb at 3.25 Å", "Cl3": "1 Cu at 2.25 Å and 1 Hf at 2.48 Å (Cu–Cl–Hf 104°)", "Cl4": "2 Cu at 2.21 and 2.29 Å (84° apart) and 2 Rb at 3.40 and 3.51 Å"}, "shortest_distances_of_other_pairs_Å": {"Cu–Cu": 3.0, "Cu–Hf": 3.73}, "lowest_mixture_of_other_formulas": [{"formula": "Rb2HfCl6", "space_group": "Fm-3m", "share_of_atoms": 0.375, "formation_energy_eV_per_atom": -2.362, "structure_is_by_analogy": true}, {"formula": "Cu3Cl4", "space_group": "I-42m", "share_of_atoms": 0.292, "formation_energy_eV_per_atom": -0.725, "structure_is_from": "OQMD"}, {"formula": "HfCl4", "space_group": "P2/c", "share_of_atoms": 0.208, "formation_energy_eV_per_atom": -2.168, "structure_is_from": "the Materials Project"}, {"formula": "CuCl2", "space_group": "C2/m", "share_of_atoms": 0.125, "formation_energy_eV_per_atom": -0.804, "structure_is_from": "the Materials Project"}], "energy_above_that_mixture_meV_per_atom": 40}, "structure": {"cell": {"a": 6.085, "b": 6.572, "c": 8.267, "alpha": 75.48, "beta": 80.22, "gamma": 85.65}, "sites": [["Rb", "1a", 0, 0, 0], ["Cu", "2i", 0.4885, 0.5209, 0.8168], ["Hf", "1g", 0, 0.5, 0.5], ["Cl", "2i", 0.0922, 0.5248, 0.7765], ["Cl", "2i", 0.1691, 0.8312, 0.3636], ["Cl", "2i", 0.3584, 0.3053, 0.4439], ["Cl", "2i", 0.484, 0.2391, 0.0298]], "relaxed_in": "r²SCAN+rVV10", "before_relaxation": {"source": "a calculated one from the Alexandria database", "space_group": "P-1", "cell": {"a": 6.29, "b": 7.008, "c": 8.588, "alpha": 73.47, "beta": 81.72, "gamma": 86.09}, "sites": [["Rb", "1a", 0, 0, 0], ["Cu", "2i", 0.4972, 0.5207, 0.8207], ["Hf", "1g", 0, 0.5, 0.5], ["Cl", "2i", 0.1174, 0.4986, 0.7656], ["Cl", "2i", 0.1602, 0.8188, 0.3681], ["Cl", "2i", 0.3418, 0.3198, 0.4308], ["Cl", "2i", 0.4988, 0.2484, 0.0325]]}}, "notes_on_the_results": {"notes": ["DFT reaches this structure both by itself and after a learned potential has taken the relaxation's first steps. No distortion of lower symmetry was looked for, except any that an order of spins or orbitals brings, so the crystal may be unstable against one.", "Through its 4 Cl, Cu shares an edge with 1 Cu, and corners with 2 Hf. Through its 6 Cl, Hf shares corners with 4 Cu. That count leaves out Rb."], "on_the_method": {"known_error": "On compounds with a large volume per atom in our tests, it missed measured formation enthalpies by 0.06 eV per atom and volumes by 1.7% on average. Its competing phases and elements may have used any of our builds. Put on one zero, their energies agreed within 0.13 meV per atom in nine of ten, but about one magnetic run in fifty ended in another state."}}, "run_times": {"relaxation_and_ground_state": ["The learned potential PET-MAD, first guess at the structure, which DFT may not use (12 atoms): 15 s on 4 vCPUs (Intel Xeon).", "r²SCAN+rVV10 single point, 37 runs: from 8 s (12 atoms, 32 k-points, spin-polarised) to 58 s (24 atoms, 48 k-points, spin-polarised, light settings) on 16 vCPUs (Intel Xeon), summing to 15 min.", "r²SCAN+rVV10 relaxation, 3 runs (12 atoms, spin-polarised): from 15 s (32 k-points, 2 steps) to 53 s (144 k-points, 6 steps) on 16 vCPUs (Intel Xeon), summing to 96 s.", "r²SCAN+rVV10 single point with band energies, 3 runs (24 atoms, spin-polarised): from 45 s (3×3×3 k-mesh, bands at 12 k-points) to 2.2 min (60 k-points, bands at 102 k-points) on 16 vCPUs (Intel Xeon), summing to 4.2 min.", "r²SCAN+rVV10+SOC single point with band energies (24 atoms, 3×3×3 k-mesh, bands at 12 k-points): 1.8 min on 16 vCPUs (Intel Xeon).", "Together these used 6.2 vCPU-hours."]}}